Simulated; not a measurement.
{"formula": "TiNbMn2", "space_group": "P4/mmm", "property": "plasma frequency and Fermi velocity", "method": {"name": "r²SCAN", "program": "The DFT code and BoltzTraP2 26.3.1", "known_error": "In our tests on 28 metals, its plasma frequencies missed the measured ones by 13% in the median and were mostly too high, most of all in the magnets Fe and FeSn, at 1.7 and 2.6 times the measured."}, "notes": ["BoltzTraP2 interpolated the bands from 336 irreducible k-points. The sums over the Fermi surface are at 300 K, without spin–orbit coupling. The plasma frequency is Drude's, unscreened. All electrons are taken to have one mean free path λ, which isn't calculated. Correlations that make electrons heavier are left out.", "These are the figures of the magnetic order that is given, and can change much with that order.", "The remaining notes are on the crystal's structure and ground state.", "r²SCAN can give a metal moments that are too large, or that the real one lacks, and can choose the wrong order."], "values": {"plasma_frequency_eV": 5.57, "rms_fermi_velocity_1e5_m_per_s": 5.79, "resistivity_times_mean_free_path_1e-16_ohm_m2": 9.74, "lowest_plasma_frequency_eV": 5.52, "highest_plasma_frequency_eV": 5.66, "resistivity_times_mean_free_path_along_best_axis_1e-16_ohm_m2": 9.56, "resistivity_times_mean_free_path_along_worst_axis_1e-16_ohm_m2": 9.84, "spin_polarisation_of_current_percent": -22}, "structure": {"cell": {"a": 4.264, "c": 3.021}, "sites": [["Ti", "1a", 0, 0, 0], ["Nb", "1c", 0.5, 0.5, 0], ["Mn", "2e", 0, 0.5, 0.5]], "relaxed_in": "r²SCAN", "starting_structure": "a calculated one from the Open Quantum Materials Database"}, "ground_state": {"method": "r²SCAN", "program": "dft", "energy_above_hull_meV_per_atom": 44, "magnetic_order": "ferrimagnetic"}, "notes_on_the_results": {"notes": ["The plasma frequency is 5.52 eV in the ab plane and 5.66 along c, with a root mean square of 5.57.", "The resistivity times λ is 9.84 × 10⁻¹⁶ Ω m² in the ab plane and 9.56 along c, with a harmonic mean of 9.74.", "The mean plasma frequency is 3.48 eV for the majority spin and 4.34 eV for the minority spin, which add in squares. In these sums the two spins have 0.12 and 0.37 states per eV and atom, with root-mean-square velocities of 7.27 and 5.21 × 10⁵ m/s. With one relaxation time, the current's spin polarisation is 22%, in favour of the minority spin.", "The remaining notes are on the crystal's structure and ground state.", "Another structure of this formula, one built by analogy with a form of TiTaMn₂, in space group Fm-3m, lies 9 meV per atom below the crystal."]}, "run_times": {"this_property": ["r²SCAN single point with band energies (4 atoms, 3,630 k-points, bands at 135 k-points, spin-polarised): 31 s on 4 vCPUs (AMD EPYC).", "r²SCAN single point with band energies, 2 runs (4 atoms, 3,630 k-points, spin-polarised): 11 s (bands at 336 k-points) and 14 s (bands at 320 k-points) on 16 vCPUs (AMD EPYC).", "BoltzTraP2, band interpolation and Boltzmann transport, 2 runs (4 atoms, 13 bands): 15 s (135 irreducible k-points) and 18 s (336 irreducible k-points) on 4 vCPUs (AMD EPYC).", "Together these used 11 vCPU-minutes."]}}